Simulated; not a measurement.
{"formula": "NbFeAl", "space_group": "Imma", "property": "plasma frequency and Fermi velocity", "method": {"name": "r²SCAN", "program": "The DFT code and BoltzTraP2 26.3.1", "known_error": "In our tests on 28 metals, its plasma frequencies missed the measured ones by 13% in the median and were mostly too high, most of all in the magnets Fe and FeSn, at 1.7 and 2.6 times the measured."}, "notes": ["BoltzTraP2 interpolated the bands from 1862 irreducible k-points. The sums over the Fermi surface are at 300 K, without spin–orbit coupling. The plasma frequency is Drude's, unscreened. All electrons are taken to have one mean free path λ, which isn't calculated. Correlations that make electrons heavier are left out.", "These are the figures of the magnetic order that is given, and can change much with that order.", "The remaining notes are on the crystal's structure and ground state.", "r²SCAN can give a metal moments that are too large, or that the real one lacks, and can choose the wrong order."], "caution": "The crystal's structure or ground state is in some doubt; see the notes after the results.", "structure": {"cell": {"a": 4.893, "b": 5.069, "c": 7.03}, "sites": [["Nb", "4e", 0, 0.25, 0.6277], ["Fe", "4c", 0.25, 0.25, 0.25], ["Al", "4a", 0, 0, 0]], "relaxed_in": "r²SCAN", "starting_structure": "a calculated one from the Alexandria database"}, "values": {"plasma_frequency_eV": 2.02, "rms_fermi_velocity_1e5_m_per_s": 1.92, "resistivity_times_mean_free_path_1e-16_ohm_m2": 26.0, "lowest_plasma_frequency_eV": 1.84, "highest_plasma_frequency_eV": 2.18, "resistivity_times_mean_free_path_along_best_axis_1e-16_ohm_m2": 23.4, "resistivity_times_mean_free_path_along_worst_axis_1e-16_ohm_m2": 30.4}, "ground_state": {"method": "r²SCAN", "program": "dft", "energy_above_hull_meV_per_atom": 0, "magnetic_order": "antiferromagnetic"}, "notes_on_the_results": {"notes": ["The plasma frequency is 2.18 eV along a, 2.03 along c and 1.84 along b, with a root mean square of 2.02. On their own k-mesh, these sums have 0.62 states per eV and atom at the Fermi level.", "The resistivity times λ is 23.4 × 10⁻¹⁶ Ω m² along a, 25.1 along c and 30.4 along b, with a harmonic mean of 26.0.", "The remaining notes are on the crystal's structure and ground state.", "In its magnetic order, a distortion shifts atoms by up to 0.02 Å, which is averaged out in the structure that is given."]}, "run_times": {"this_property": ["r²SCAN single point with band energies, 15 runs (24 atoms, 256 k-points, spin-polarised): from 47 s (bands at 48 k-points) to 2.6 min (bands at 320 k-points) on 16 vCPUs (AMD EPYC), summing to 25 min.", "BoltzTraP2, band interpolation and Boltzmann transport, 5 runs (24 atoms, 26 bands): from 4 s (48 irreducible k-points) to 32 s (1,862 irreducible k-points) on 4 vCPUs (AMD EPYC), summing to 53 s.", "Together these used 6.8 vCPU-hours."]}}